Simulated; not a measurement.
{"material": "amorphous SiO₂/largely crystalline HfO₂ with an oxide layer of 75% Ti and 25% Pm", "family": "dipole layers between amorphous silica and largely crystalline hafnia", "design": {"dopant": "Ti", "codopant": "Pm", "share": 25}, "added_cations_1e14_per_cm2": {"Pm": 1.81, "Ti": 5.44}, "method": "Learned potentials made this structure. NEP89 quenched the two films, and PET-MAD relaxed them, and then, with every mass set to 25 u, melted the middle of the stack at 5000 K, held it at 3200 K for 4.5 ps, cooled it to 1400 K in 9 ps and then to 100 K, and relaxed it. r²SCAN in our DFT code at 500 eV (PAW, Γ point, dipole correction) then relaxed it for up to 12 steps, towards 0.12 eV/Å. Atoms tagged 0 stayed where the potentials put them, and those tagged 2 moved as one body. The undoped stacks' and crystalline oxides' values were calculated beforehand in our DFT code, with the same PAW files. A threshold shift is the vacuum step of a blank, which is the same stack with a layer of HfO₂, less this stack's. The learned potential is poor for open 4f shells, so it melted La in place of Pm, and only the DFT relaxation tells the two apart. There Pm is trivalent, with its 4f electrons held in the core, so their levels are left out of the gap.", "check_against_measurements": "This method missed its check: for six elements, differences between mean shifts were 0.32 V off, where 0.25 was allowed and predicting no change gives 0.44. That supports a large change's direction, and not its size. The other quantities are unchecked. No measured shift was compared for Pm. Measured with Ti alone, in other stacks: about +0.25 V for 1 nm of its oxide (Maeng et al., Applied Physics Letters 96, 082905, 2010).", "limits": "There is no silicon channel, gate metal or fixed charge, and the layer was put at the interface by hand. The potentials have no explicit long-range electrostatics. PET-MAD's energies favour large dipoles more than r²SCAN's do, so it probably exaggerates differences between layers. The slab's free faces can set its gap. The melt's height is fixed by an assumed volume for each oxide, which the added thickness mostly repeats.", "note": "This is one small glass. Its step scatters from glass to glass by 0.6 to 1.2 V, depending on the layer, so only the mean of many is a prediction. A state's shares are as our DFT code divides it among the atoms, and another division would give other shares.", "caution": "Some of these results are doubtful; see the notes after them.", "zero_of_the_shifts": "The blank only adds HfO₂ to HfO₂, which should shift nothing, yet its vacuum step lies 0.26 ± 0.05 V from that of the stack with no layer, for an unknown cause. So the zero of these shifts is unsure by about that much, and those from the blank were mostly more negative than the measured ones. This layer's mean shift is negative from the blank and positive from the stack with no layer, so the calculation doesn't show which way it moves a threshold.", "threshold_shift_of_all_cells_V": {"mean": -0.133, "standard_error": 0.073, "cells": 127, "mean_from_the_stack_with_no_layer": 0.135}, "r2SCAN": {"vacuum_step_hafnia_less_silica_eV": -2.831, "slab_gap_eV": 2.926, "highest_filled_state_shares": {"Si": 0.03, "O": 0.95, "Hf": 0.0, "Pm": 0.01, "Ti": 0.0}, "lowest_empty_state_shares": {"Si": 0.01, "O": 0.2, "Hf": 0.0, "Pm": 0.0, "Ti": 0.79}, "threshold_shift_V": 1.137, "largest_force_left_eV_per_angstrom": 0.117, "dopants": {"Pm": {"effective_coordination_number": 4.45, "oxygen_bond_angstrom": 2.299, "share_of_its_oxygens_on_Si": 0.45, "share_of_its_oxygens_on_Hf": 0.45}, "Ti": {"effective_coordination_number": 4.01, "oxygen_bond_angstrom": 1.859, "share_of_its_oxygens_on_Si": 0.5, "share_of_its_oxygens_on_Hf": 0.36}}, "Si_O_Si_bridges": 39, "oxygens_on_one_Si": 18, "O_O_bonds": 0}, "structure_from_the_learned_potentials": {"cell_angstrom": [10.5, 10.5, 29.0], "elements": "Si O O O O O Si O O O O O Si Si O Si O O O Si O O O Si O Si Si Si O O Si Si O Si Si Si O O O Si Si O Si O O Si O O O O O Si O Si O O O O Si O Si O Si O O O O O O O O O O O O O O O Hf Hf O O O O O Hf Hf Hf Hf O O O O O O O Hf O Hf Hf O Hf O Hf Hf O O O O O Hf O O O O O O Hf O O O Hf O O Hf Hf O Hf O O Hf O Hf Hf O Hf O O O O O O Hf Hf O Pm O O Ti O O O Pm O O O O Ti O O Ti O O O Ti Ti Ti", "tags": "11011111001111111000010010000111011000100000100000101010101000101110011111122212122121211121221121222221222111211212211212111112221221221112221111111111111111111111111", "positions_angstrom": [[9.935, 2.665, 11.479], [0.187, 9.297, 12.948], [5.498, 1.942, 7.744], [4.785, 7.227, 11.4], [6.733, 8.774, 16.347], [1.137, 7.629, 9.058], [1.89, 6.186, 9.212], [6.776, 1.88, 16.489], [8.62, 5.064, 6.644], [3.021, 6.167, 7.95], [2.149, 0.174, 14.752], [5.782, 3.639, 13.901], [5.678, 8.532, 10.957], [4.703, 3.307, 12.788], [6.995, 8.54, 11.848], [9.588, 4.574, 15.232], [9.401, 4.08, 10.943], [2.45, 4.68, 5.741], [6.457, 4.384, 7.973], [3.416, 8.642, 6.205], [3.221, 0.674, 7.384], [8.419, 5.766, 9.112], [1.993, 8.897, 7.001], [6.089, 3.212, 6.922], [6.72, 5.587, 16.47], [8.752, 9.887, 7.266], [2.376, 6.126, 6.435], [6.188, 8.374, 7.756], [5.011, 3.895, 5.918], [3.766, 1.46, 9.813], [3.76, 6.035, 11.747], [4.127, 0.844, 11.267], [9.232, 0.253, 5.967], [9.712, 5.417, 10.05], [1.782, 3.875, 16.326], [0.744, 7.982, 7.528], [3.233, 3.182, 7.737], [9.786, 8.64, 7.439], [0.619, 5.142, 9.204], [7.53, 5.58, 7.76], [8.826, 3.444, 6.545], [0.48, 1.343, 7.584], [0.002, 1.269, 6.024], [3.533, 9.895, 5.175], [2.658, 5.999, 10.586], [3.462, 3.5, 6.137], [7.404, 2.807, 6.074], [4.726, 8.61, 7.138], [8.807, 0.345, 8.585], [3.287, 2.171, 5.23], [1.151, 7.744, 15.308], [3.953, 1.818, 8.286], [7.766, 0.634, 14.515], [2.821, 0.724, 5.778], [9.521, 5.974, 14.384], [9.991, 2.781, 5.618], [5.077, 1.955, 11.966], [9.069, 2.975, 8.087], [8.867, 1.765, 14.077], [6.768, 6.92, 7.338], [9.789, 1.638, 8.644], [0.836, 6.633, 6.597], [3.502, 9.817, 15.115], [7.237, 9.408, 7.092], [4.774, 9.888, 11.156], [10.264, 1.768, 10.17], [0.789, 2.731, 12.382], [3.229, 7.18, 5.524], [1.272, 0.677, 5.264], [9.867, 6.618, 11.087], [4.464, 4.572, 11.798], [6.064, 8.467, 9.366], [1.291, 3.861, 17.928], [9.114, 5.541, 19.929], [9.038, 1.888, 20.193], [10.126, 5.43, 23.776], [2.069, 5.436, 23.815], [7.637, 3.687, 22.007], [2.597, 1.928, 18.399], [0.921, 0.18, 23.396], [10.338, 1.09, 14.438], [10.164, 3.679, 21.819], [2.07, 8.929, 23.816], [9.062, 0.245, 18.156], [4.871, 5.442, 23.757], [10.434, 0.254, 19.661], [3.502, 8.934, 22.281], [10.414, 3.733, 19.688], [2.689, 5.536, 18.492], [3.881, 3.727, 18.266], [4.872, 1.941, 23.759], [1.134, 5.444, 19.866], [10.163, 7.181, 21.819], [4.912, 7.186, 21.799], [1.076, 9.023, 19.905], [9.562, 7.728, 17.814], [8.754, 5.437, 22.303], [6.419, 5.339, 19.958], [8.754, 1.937, 22.303], [0.922, 7.182, 23.398], [7.64, 7.189, 22.008], [6.162, 0.19, 23.391], [4.871, 8.939, 23.755], [2.577, 9.13, 18.379], [0.923, 3.681, 23.398], [2.383, 0.182, 21.997], [4.911, 3.685, 21.803], [3.774, 1.955, 20.159], [9.043, 3.461, 18.241], [3.821, 8.901, 20.019], [6.164, 3.688, 23.39], [6.539, 3.652, 18.166], [7.003, 7.146, 18.372], [7.311, 5.439, 23.82], [3.878, 0.345, 18.197], [2.386, 3.685, 22.001], [10.127, 8.938, 23.775], [7.859, 9.007, 18.447], [3.296, 8.9, 16.446], [2.073, 1.931, 23.815], [9.405, 5.387, 16.679], [6.164, 7.189, 23.388], [3.859, 5.5, 20.171], [2.651, 5.259, 16.29], [5.434, 7.11, 19.807], [7.832, 5.204, 18.256], [6.379, 8.956, 19.952], [3.503, 1.934, 22.284], [7.314, 1.941, 23.825], [7.636, 0.191, 22.009], [5.219, 3.665, 19.771], [7.311, 8.94, 23.821], [3.502, 5.436, 22.283], [5.193, 0.15, 19.706], [2.383, 7.184, 21.996], [8.754, 8.94, 22.302], [9.058, 8.904, 20.12], [4.841, 0.242, 15.18], [1.071, 2.041, 19.79], [4.91, 0.187, 21.802], [10.131, 1.931, 23.772], [10.162, 0.178, 21.816], [0.062, 7.27, 19.636], [7.716, 1.874, 18.445], [1.681, 7.267, 18.202], [8.886, 7.729, 12.645], [8.814, 2.01, 12.47], [3.534, 8.662, 13.964], [1.928, 1.759, 13.416], [3.282, 2.946, 13.619], [6.321, 1.878, 19.926], [1.365, 0.241, 18.076], [5.212, 3.7, 16.006], [9.323, 8.674, 15.172], [2.962, 6.212, 13.179], [8.709, 3.267, 14.814], [2.742, 0.794, 12.148], [5.798, 7.14, 16.633], [0.605, 3.937, 15.244], [6.563, 0.078, 18.076], [6.544, 0.208, 15.849], [2.659, 2.521, 16.317], [4.692, 6.63, 15.304], [4.438, 6.877, 18.034], [3.011, 7.098, 14.733], [10.021, 7.225, 15.97], [0.36, 9.704, 14.551]]}, "structure_after_r2SCAN": {"cell_angstrom": [10.5, 10.5, 29.0], "elements": "Si O O O O O Si O O O O O Si Si O Si O O O Si O O O Si O Si Si Si O O Si Si O Si Si Si O O O Si Si O Si O O Si O O O O O Si O Si O O O O Si O Si O Si O O O O O O O O O O O O O O O Hf Hf O O O O O Hf Hf Hf Hf O O O O O O O Hf O Hf Hf O Hf O Hf Hf O O O O O Hf O O O O O O Hf O O O Hf O O Hf Hf O Hf O O Hf O Hf Hf O Hf O O O O O O Hf Hf O Pm O O Ti O O O Pm O O O O Ti O O Ti O O O Ti Ti Ti", "tags": "11011111001111111000010010000111011000100000100000101010101000101110011111122212122121211121221121222221222111211212211212111112221221221112221111111111111111111111111", "positions_angstrom": [[10.054, 2.801, 11.416], [0.43, 9.654, 12.835], [5.498, 1.942, 7.744], [4.894, 7.494, 11.412], [7.04, 9.316, 16.268], [1.159, 7.665, 9.059], [1.944, 6.245, 9.235], [6.906, 2.458, 16.49], [8.62, 5.064, 6.644], [3.021, 6.167, 7.95], [2.417, 0.508, 14.719], [5.911, 3.913, 13.893], [5.901, 8.699, 10.96], [4.879, 3.561, 12.738], [7.253, 8.607, 11.806], [10.034, 5.002, 15.11], [9.433, 4.18, 10.914], [2.45, 4.68, 5.741], [6.457, 4.384, 7.973], [3.416, 8.642, 6.205], [3.221, 0.674, 7.384], [8.459, 5.81, 9.08], [1.993, 8.897, 7.001], [6.089, 3.212, 6.922], [7.231, 6.153, 16.335], [8.752, 9.887, 7.266], [2.376, 6.126, 6.435], [6.188, 8.374, 7.756], [5.011, 3.895, 5.918], [3.839, 1.513, 9.827], [3.922, 6.264, 11.709], [4.376, 1.032, 11.272], [9.232, 0.253, 5.967], [9.744, 5.51, 10.032], [2.251, 4.372, 16.203], [0.744, 7.982, 7.528], [3.233, 3.182, 7.737], [9.786, 8.64, 7.439], [0.689, 5.191, 9.271], [7.53, 5.58, 7.76], [8.826, 3.444, 6.545], [0.48, 1.343, 7.584], [0.002, 1.269, 6.024], [3.533, 9.895, 5.175], [2.763, 6.188, 10.605], [3.462, 3.5, 6.137], [7.404, 2.807, 6.074], [4.726, 8.61, 7.138], [8.807, 0.345, 8.585], [3.287, 2.171, 5.23], [1.504, 8.182, 15.233], [3.953, 1.818, 8.286], [8.128, 1.095, 14.713], [2.821, 0.724, 5.778], [9.913, 6.391, 14.252], [9.991, 2.781, 5.618], [5.279, 2.23, 11.892], [9.069, 2.975, 8.087], [9.203, 2.15, 14.106], [6.768, 6.92, 7.338], [9.789, 1.638, 8.644], [0.836, 6.633, 6.597], [3.816, 10.204, 15.006], [7.237, 9.408, 7.092], [5.157, 10.141, 11.201], [10.263, 1.802, 10.166], [0.972, 2.915, 12.202], [3.229, 7.18, 5.524], [1.272, 0.677, 5.264], [9.905, 6.729, 11.05], [4.676, 4.836, 11.748], [6.141, 8.545, 9.358], [1.774, 4.393, 17.809], [9.623, 6.098, 19.825], [9.557, 2.457, 20.08], [10.667, 5.999, 23.665], [2.61, 6.005, 23.704], [8.178, 4.256, 21.896], [3.118, 2.469, 18.282], [1.462, 0.749, 23.285], [10.679, 1.47, 14.405], [10.704, 4.248, 21.708], [2.611, 9.498, 23.704], [9.557, 0.797, 18.053], [5.412, 6.011, 23.646], [10.94, 0.826, 19.541], [4.043, 9.503, 22.17], [10.909, 4.26, 19.569], [3.163, 6.068, 18.395], [4.399, 4.299, 18.146], [5.413, 2.51, 23.648], [1.637, 5.965, 19.775], [10.704, 7.75, 21.708], [5.453, 7.755, 21.688], [1.569, 9.586, 19.804], [10.019, 8.178, 17.725], [9.295, 6.006, 22.192], [6.928, 5.916, 19.883], [9.295, 2.506, 22.192], [1.462, 7.751, 23.287], [8.18, 7.758, 21.897], [6.703, 0.759, 23.28], [5.412, 9.508, 23.644], [3.063, 9.682, 18.302], [1.464, 4.25, 23.287], [2.924, 0.751, 21.886], [5.452, 4.254, 21.691], [4.309, 2.516, 20.036], [9.536, 3.997, 18.134], [4.343, 9.455, 19.921], [6.705, 4.257, 23.279], [7.061, 4.269, 18.068], [7.47, 7.702, 18.249], [7.852, 6.008, 23.709], [4.396, 0.872, 18.083], [2.927, 4.254, 21.889], [10.667, 9.507, 23.664], [8.363, 9.54, 18.352], [3.7, 9.346, 16.383], [2.614, 2.5, 23.704], [9.879, 5.834, 16.553], [6.705, 7.758, 23.276], [4.36, 6.057, 20.065], [3.076, 5.788, 16.172], [5.932, 7.666, 19.686], [8.346, 5.79, 18.145], [6.898, 9.517, 19.85], [4.044, 2.503, 22.172], [7.855, 2.51, 23.714], [8.176, 0.76, 21.898], [5.739, 4.243, 19.654], [7.852, 9.51, 23.71], [4.043, 6.006, 22.172], [5.71, 0.704, 19.596], [2.924, 7.753, 21.885], [9.294, 9.509, 22.19], [9.567, 9.452, 20.006], [5.132, 0.653, 15.016], [1.6, 2.602, 19.685], [5.451, 0.756, 21.691], [10.672, 2.5, 23.66], [10.703, 0.747, 21.705], [0.573, 7.807, 19.537], [8.184, 2.446, 18.289], [2.179, 7.808, 18.15], [9.218, 8.04, 12.544], [8.994, 2.217, 12.511], [3.848, 9.012, 13.894], [2.125, 2.019, 13.289], [3.411, 3.243, 13.459], [6.844, 2.439, 19.789], [1.873, 0.8, 17.979], [5.676, 4.38, 15.974], [9.634, 9.065, 15.081], [3.204, 6.479, 13.191], [9.128, 3.69, 14.77], [3.014, 0.937, 12.177], [6.217, 7.665, 16.498], [1.051, 4.376, 15.136], [7.071, 0.609, 17.968], [6.753, 0.748, 15.864], [3.193, 3.065, 16.232], [5.123, 7.034, 15.2], [4.914, 7.38, 17.924], [3.384, 7.439, 14.673], [10.394, 7.649, 15.859], [0.65, 10.067, 14.441]]}, "notes_on_the_results": {"known_limit": "Where our DFT code holds a lanthanide's 4f shell in the core, it uses pslibrary's PAW files with an added f projector. That projector was set by agreement with VASP, so a repeat in VASP isn't wholly independent. "}, "run_times": ["melt and quench of 2 cells with the learned potential PET-MAD, 64 runs (167 atoms): 2,032 to 8,424 s each on 4 vCPUs (AMD EPYC, Intel Xeon).", "r²SCAN relaxation in our DFT code, 128 runs (167 atoms): 123 to 1,285 s each on 16 vCPUs (AMD EPYC, Intel Xeon).", "HSE06 single point in our DFT code, 4 runs (167 atoms): 502 to 1,219 s each on 16 vCPUs (AMD EPYC, Intel Xeon)."]}